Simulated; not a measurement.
{"formula": "Eu2Be2GeO7", "space_group": "P-42_1m", "property": "band gap", "method": {"name": "HSE06, without phonons or spin–orbit coupling", "program": "dft", "known_error": "We have no test on trivalent europium, whose empty 4f level may set the gap, and in our tests on three chalcogenides of divalent europium, whose gaps start from 4f levels, HSE06 was 1 to 1.5 eV narrower than the measured gap."}, "notes": ["HSE06 with spin–orbit coupling isn't set up here for magnets.", "Spin–orbit coupling, which is left out, splits a partly filled f shell, and may change this gap markedly.", "The remaining notes are on the crystal's structure and ground state.", "r²SCAN puts Eu's filled 4f levels too high, which narrows the gap of a compound of divalent Eu or closes it, and its volume can be 5% too small. It also binds trivalent Eu too weakly, by about 0.6 eV for each Eu atom beyond its usual error, in our test against measurement.", "r²SCAN can choose the wrong magnetic order, or give one to a crystal that really has none."], "caution": "The crystal's structure or ground state is in some doubt; see the notes after the results.", "structure": {"cell": {"a": 7.495, "c": 4.851}, "sites": [["Eu", "4e", 0.1599, 0.6599, 0.4999], ["Be", "4e", 0.3651, 0.8651, 0.0446], ["Ge", "2a", 0, 0, 0], ["O", "2c", 0, 0.5, 0.8225], ["O", "4e", 0.3578, 0.8578, 0.7187], ["O", "8f", 0.0785, 0.173, 0.7918]], "relaxed_in": "r²SCAN", "starting_structure": "a guess, made by putting other elements into another crystal's structure, and relaxing or resizing it with learned potentials"}, "values": {"band_gap_eV": 3.35, "gap_type": "direct", "valence_top_at": "R", "conduction_bottom_at": "R", "least_direct_gap_eV": 3.35, "band_gap_with_spin_orbit_eV": null}, "ground_state": {"method": "r²SCAN", "program": "dft", "energy_above_hull_meV_per_atom": 0, "band_gap_eV": 0.67, "magnetic_order": "antiferromagnetic", "kind_of_order_is_decided_in_this_method": false}, "notes_on_the_results": {"notes": ["The conduction bands are as low at Z, to within 0.01 eV.", "The remaining notes are on the crystal's structure and ground state.", "Its Eu has a moment of about 6 μB, which marks it as trivalent, or nearly so. The real trivalent ion has no moment in its ground state, since its orbital moment, which is left out here, cancels its spin. r²SCAN also puts its one empty majority-spin 4f level at or just above the Fermi level, which closes any real gap or makes it far too narrow.", "The magnetic order is undecided, since the lowest states are too close to rank with confidence.", "The gap depends on the order: in r²SCAN and on the same k-points, another state, with a net moment of 6.0 μB per formula unit, has a gap that is 0.06 eV narrower.", "In its magnetic order, a distortion shifts atoms by up to 0.01 Å, which is averaged out in the structure that is given."]}, "run_times": {"this_property": ["HSE06 single point with band energies (24 atoms, 45 k-points, bands at 8 k-points, spin-polarised): 4.6 min on 16 vCPUs (Intel Xeon)."]}}